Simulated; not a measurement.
{"material": "amorphous MgO on GaN", "family": "amorphous insulators on GaN and silicon carbide", "design": {"channel": "GaN", "host": "Mg", "guest": null, "share": 0.4, "nitrogen": 0}, "what": "one cell of amorphous MgO", "formula": "Mg66O66", "method": "Quenched from the melt with the learned potential PET-MAD, which also gave the vibrations, and relaxed with its cell in r²SCAN (our DFT code). The gap with vibrations is from one snapshot, so its difference from the gap at rest is noisy. A gap is at Γ. It passes over one filled level for every 20 anions, and up to as many empty ones that are spread over fewer than ten atoms. The optical permittivity is from r²SCAN in VASP.", "check_against_measurements": {"summary": "Barriers for holes were compared with 18 photoemission values from three groups, mostly of simple oxides on GaN. A change of insulator within one group's values was 0.63 eV off, against 1.03 eV for predicting no change, but among the metal oxides alone it was hardly better than predicting no change. Barriers for electrons failed the same check (1.6 eV off, no better than no change), and oxynitrides, the interface's own dipole and the other properties are unchecked.", "properties": {"barrier for holes": {"bar": "missed, with an error in a change of 0.63 eV, where 0.5 was allowed and predicting no change gives 1.03", "least_change_taken_as_resolved": "0.65 eV"}}, "failed": {"barrier for electrons": "an error in a change of 1.63 eV, against a bar of 0.50 and 1.60 for predicting no change"}}, "known_limit": "Against 12 measured cases on GaN and SiC, ten of this method's conduction edges were within about 0.8 eV, as often high as low. MgO's was about 3 eV too low, and that of an oxide of Al and Ti 1.5 eV too high. So a change in the barrier for electrons between insulators was no better than predicting none.", "caveats": ["By our own rule, a cell is partly crystallised if its cations' strongest Bragg peak is over half a perfect crystal's. Glassy ones have 0.15 to 0.4 of it, and some lie between.", "The hybrid's gaps of these glasses can miss those of real films by about 2 eV either way. Silica's is 9.9 eV against a measured 8.9 (Afanas'ev and Stesmans, 2000), and MgO's barriers on GaN are 2.3 eV for holes and 0.1 for electrons, against a measured 1.2 and 2.8 (Supardan and colleagues, 2019)."], "quench_ps": 13.8, "partly_crystallised": false, "density_g_cm3": 3.004, "optical_permittivity_zz": 2.96, "gap_ev": {"r2scan": 3.478, "hse06": 4.399, "dielectric_dependent_pbe0": 5.963, "dielectric_dependent_pbe0_with_vibrations": 5.755}, "cations": {"Mg": {"anions_around": 4.758, "median_bond_angstrom": 2.034}}, "largest_force_left_ev_angstrom": 0.024, "structure_from_learned_potential": {"lattice_angstrom": [[11.423, 0.0, 0.0], [0.0, 11.423, 0.0], [0.0, 0.0, 11.423]], "sites_fractional": [["Mg", 0.9336, 0.026, 0.1509], ["Mg", 0.5849, 0.1316, 0.2565], ["Mg", 0.7846, 0.2089, 0.0761], ["O", 0.388, 0.7892, 0.6777], ["O", 0.805, 0.4331, 0.4636], ["Mg", 0.1211, 0.8667, 0.1579], ["Mg", 0.5758, 0.0667, 0.0174], ["Mg", 0.7825, 0.5707, 0.5653], ["Mg", 0.3402, 0.6456, 0.7651], ["O", 0.2961, 0.2273, 0.5829], ["O", 0.4342, 0.7906, 0.2487], ["Mg", 0.883, 0.4256, 0.7714], ["O", 0.63, 0.5485, 0.0877], ["O", 0.611, 0.5803, 0.566], ["O", 0.4324, 0.1798, 0.3358], ["O", 0.6499, 0.2819, 0.3439], ["O", 0.1115, 0.0315, 0.2133], ["O", 0.8731, 0.3111, 0.9344], ["Mg", 0.7475, 0.452, 0.9919], ["Mg", 0.0573, 0.7298, 0.7506], ["Mg", 0.8012, 0.8042, 0.6272], ["O", 0.1492, 0.7942, 0.3087], ["Mg", 0.3883, 0.8179, 0.5115], ["O", 0.0997, 0.5772, 0.4055], ["O", 0.8433, 0.9317, 0.268], ["Mg", 0.1688, 0.9725, 0.3835], ["Mg", 0.1108, 0.4811, 0.6996], ["O", 0.8721, 0.5798, 0.0028], ["O", 0.2866, 0.5015, 0.6735], ["Mg", 0.6297, 0.0025, 0.787], ["O", 0.0931, 0.4083, 0.0412], ["Mg", 0.2956, 0.3993, 0.821], ["O", 0.555, 0.5196, 0.3197], ["Mg", 0.8307, 0.6696, 0.856], ["Mg", 0.2839, 0.2287, 0.4068], ["Mg", 0.223, 0.0706, 0.0834], ["Mg", 0.1266, 0.256, 0.6178], ["Mg", 0.3307, 0.1469, 0.8854], ["O", 0.2544, 0.5577, 0.2166], ["O", 0.6167, 0.1597, 0.8697], ["Mg", 0.8264, 0.7737, 0.3393], ["Mg", 0.7215, 0.8947, 0.1394], ["O", 0.5227, 0.6336, 0.806], ["O", 0.2981, 0.4152, 0.4281], ["Mg", 0.2396, 0.5821, 0.5163], ["Mg", 0.8256, 0.3048, 0.3226], ["O", 0.7537, 0.7912, 0.986], ["O", 0.5412, 0.0859, 0.6314], ["O", 0.0878, 0.9115, 0.77], ["Mg", 0.3657, 0.8821, 0.8219], ["Mg", 0.7857, 0.1957, 0.8272], ["Mg", 0.7953, 0.0327, 0.399], ["O", 0.8974, 0.7978, 0.7679], ["Mg", 0.3836, 0.2353, 0.1818], ["Mg", 0.5874, 0.7726, 0.909], ["Mg", 0.0461, 0.7441, 0.4688], ["O", 0.4577, 0.7148, 0.0268], ["Mg", 0.3638, 0.074, 0.6149], ["O", 0.8764, 0.1786, 0.4354], ["O", 0.7791, 0.0374, 0.0494], ["Mg", 0.3738, 0.3777, 0.5785], ["O", 0.0035, 0.3763, 0.3051], ["O", 0.5567, 0.8155, 0.4839], ["Mg", 0.2987, 0.7105, 0.2989], ["O", 0.1321, 0.1504, 0.4254], ["O", 0.566, 0.9731, 0.1642], ["Mg", 0.1661, 0.4303, 0.3185], ["O", 0.1415, 0.3318, 0.7842], ["O", 0.9131, 0.6701, 0.2315], ["Mg", 0.4282, 0.8809, 0.0934], ["Mg", 0.061, 0.2812, 0.9276], ["O", 0.2564, 0.8984, 0.0524], ["Mg", 0.4997, 0.5448, 0.9639], ["Mg", 0.9994, 0.0793, 0.5033], ["O", 0.789, 0.4014, 0.1655], ["O", 0.9251, 0.1993, 0.1736], ["O", 0.4318, 0.3924, 0.1356], ["Mg", 0.8468, 0.9288, 0.9257], ["O", 0.512, 0.93, 0.912], ["O", 0.2242, 0.2863, 0.2266], ["O", 0.0218, 0.1274, 0.6653], ["O", 0.0537, 0.9165, 0.5065], ["Mg", 0.9704, 0.4747, 0.4421], ["Mg", 0.9568, 0.3699, 0.1378], ["O", 0.0083, 0.3928, 0.5934], ["O", 0.6122, 0.2252, 0.1064], ["O", 0.6255, 0.0356, 0.3969], ["O", 0.8681, 0.703, 0.4968], ["O", 0.809, 0.0323, 0.7997], ["Mg", 0.527, 0.2871, 0.9614], ["Mg", 0.2802, 0.681, 0.0113], ["O", 0.3174, 0.5195, 0.9423], ["O", 0.7713, 0.3078, 0.7032], ["Mg", 0.2618, 0.4315, 0.0895], ["Mg", 0.93, 0.974, 0.6959], ["Mg", 0.628, 0.422, 0.4537], ["Mg", 0.8615, 0.2905, 0.5645], ["O", 0.9888, 0.8959, 0.035], ["O", 0.1451, 0.705, 0.607], ["Mg", 0.1317, 0.0736, 0.7848], ["Mg", 0.607, 0.3905, 0.1956], ["Mg", 0.0707, 0.2009, 0.2738], ["Mg", 0.5495, 0.7254, 0.6568], ["O", 0.2956, 0.9553, 0.5059], ["Mg", 0.6318, 0.9555, 0.5558], ["O", 0.6763, 0.7495, 0.2558], ["Mg", 0.0836, 0.6408, 0.2399], ["O", 0.3869, 0.1306, 0.0467], ["Mg", 0.5447, 0.6708, 0.1741], ["Mg", 0.6201, 0.4991, 0.7369], ["O", 0.6086, 0.4196, 0.8911], ["Mg", 0.1315, 0.8651, 0.9312], ["Mg", 0.1837, 0.8822, 0.6223], ["Mg", 0.0438, 0.5536, 0.9709], ["O", 0.5386, 0.3356, 0.5768], ["Mg", 0.5422, 0.654, 0.4239], ["O", 0.7805, 0.5597, 0.7375], ["O", 0.4133, 0.2818, 0.826], ["Mg", 0.5536, 0.1873, 0.4696], ["O", 0.3678, 0.6615, 0.4442], ["Mg", 0.7751, 0.5826, 0.1767], ["Mg", 0.5579, 0.2407, 0.7231], ["Mg", 0.3939, 0.4728, 0.2949], ["O", 0.2375, 0.7494, 0.8579], ["O", 0.155, 0.1368, 0.9408], ["Mg", 0.9223, 0.7368, 0.0716], ["O", 0.1025, 0.6905, 0.0663], ["O", 0.0148, 0.5669, 0.8052], ["O", 0.8119, 0.9579, 0.553], ["O", 0.6519, 0.8468, 0.7101], ["O", 0.2989, 0.0295, 0.766], ["Mg", 0.5612, 0.8855, 0.3199]]}, "structure_after_r2scan": {"lattice_angstrom": [[11.389, 0.147, 0.129], [0.147, 11.318, -0.23], [0.129, -0.23, 11.414]], "sites_fractional": [["Mg", 0.93, 0.0253, 0.1474], ["Mg", 0.5892, 0.1335, 0.2598], ["Mg", 0.7848, 0.2143, 0.0715], ["O", 0.3857, 0.7845, 0.6676], ["O", 0.8055, 0.4309, 0.4622], ["Mg", 0.1146, 0.8607, 0.1601], ["Mg", 0.5885, 0.0674, 0.0189], ["Mg", 0.7868, 0.5715, 0.569], ["Mg", 0.3358, 0.6462, 0.7618], ["O", 0.2946, 0.226, 0.5865], ["O", 0.4273, 0.8017, 0.2461], ["Mg", 0.8841, 0.3971, 0.7587], ["O", 0.6232, 0.55, 0.0802], ["O", 0.6178, 0.5834, 0.5593], ["O", 0.4365, 0.1818, 0.3413], ["O", 0.6561, 0.2745, 0.3526], ["O", 0.0942, 0.0245, 0.2285], ["O", 0.8732, 0.307, 0.9235], ["Mg", 0.746, 0.4544, 0.9783], ["Mg", 0.0749, 0.7458, 0.7663], ["Mg", 0.807, 0.8133, 0.6299], ["O", 0.1445, 0.7922, 0.3139], ["Mg", 0.3887, 0.81, 0.5014], ["O", 0.0978, 0.5745, 0.4103], ["O", 0.841, 0.9235, 0.2618], ["Mg", 0.1636, 0.9649, 0.3904], ["Mg", 0.1073, 0.4844, 0.7014], ["O", 0.876, 0.5738, 0.0015], ["O", 0.2829, 0.4979, 0.6732], ["Mg", 0.6282, 0.0057, 0.7842], ["O", 0.1011, 0.405, 0.0468], ["Mg", 0.2902, 0.3946, 0.8188], ["O", 0.5593, 0.5067, 0.3219], ["Mg", 0.8599, 0.6523, 0.8443], ["Mg", 0.2801, 0.2168, 0.4073], ["Mg", 0.2113, 0.0901, 0.1139], ["Mg", 0.1194, 0.2533, 0.6043], ["Mg", 0.3374, 0.1317, 0.9019], ["O", 0.2526, 0.5512, 0.223], ["O", 0.619, 0.1628, 0.8749], ["Mg", 0.8248, 0.7697, 0.3412], ["Mg", 0.7249, 0.8969, 0.1353], ["O", 0.524, 0.637, 0.7977], ["O", 0.2933, 0.4073, 0.4265], ["Mg", 0.2401, 0.58, 0.5125], ["Mg", 0.8228, 0.3076, 0.3164], ["O", 0.7529, 0.7891, 0.9898], ["O", 0.5431, 0.0912, 0.6339], ["O", 0.0888, 0.9296, 0.7706], ["Mg", 0.3747, 0.8811, 0.8139], ["Mg", 0.7863, 0.1873, 0.8211], ["Mg", 0.7945, 0.0323, 0.3928], ["O", 0.9027, 0.7971, 0.7683], ["Mg", 0.3855, 0.2341, 0.1875], ["Mg", 0.5938, 0.7759, 0.9036], ["Mg", 0.0464, 0.7423, 0.4797], ["O", 0.4561, 0.7276, 0.0178], ["Mg", 0.3682, 0.0741, 0.6157], ["O", 0.8855, 0.1748, 0.4182], ["O", 0.7778, 0.0386, 0.0481], ["Mg", 0.3702, 0.3744, 0.5747], ["O", 0.0029, 0.3739, 0.3062], ["O", 0.556, 0.8173, 0.4792], ["Mg", 0.2965, 0.7131, 0.2919], ["O", 0.1252, 0.151, 0.4428], ["O", 0.5707, 0.9729, 0.1649], ["Mg", 0.169, 0.4157, 0.3091], ["O", 0.1329, 0.3295, 0.7865], ["O", 0.9106, 0.6626, 0.2301], ["Mg", 0.4223, 0.9052, 0.0933], ["Mg", 0.0599, 0.2763, 0.9333], ["O", 0.2509, 0.9013, 0.0635], ["Mg", 0.4976, 0.5538, 0.9511], ["Mg", 0.9882, 0.0725, 0.5097], ["O", 0.7856, 0.401, 0.161], ["O", 0.9253, 0.2014, 0.1661], ["O", 0.4272, 0.3874, 0.1284], ["Mg", 0.8482, 0.9184, 0.9197], ["O", 0.5145, 0.936, 0.9066], ["O", 0.2167, 0.2488, 0.2325], ["O", 0.0099, 0.1376, 0.6694], ["O", 0.0554, 0.915, 0.5209], ["Mg", 0.9706, 0.4743, 0.4446], ["Mg", 0.9589, 0.3732, 0.1413], ["O", 0.9979, 0.3947, 0.5998], ["O", 0.6105, 0.2272, 0.1107], ["O", 0.6262, 0.0344, 0.3979], ["O", 0.8685, 0.7022, 0.4989], ["O", 0.8064, 0.0225, 0.7983], ["Mg", 0.5223, 0.2947, 0.9706], ["Mg", 0.2751, 0.7095, 0.0051], ["O", 0.3145, 0.533, 0.9328], ["O", 0.7619, 0.2907, 0.6939], ["Mg", 0.2722, 0.4503, 0.0787], ["Mg", 0.9396, 0.9754, 0.6986], ["Mg", 0.628, 0.4223, 0.4566], ["Mg", 0.8527, 0.2866, 0.552], ["O", 0.9894, 0.8929, 0.0307], ["O", 0.1516, 0.7065, 0.6118], ["Mg", 0.1373, 0.0938, 0.7759], ["Mg", 0.6038, 0.3935, 0.1918], ["Mg", 0.0496, 0.1932, 0.2947], ["Mg", 0.5503, 0.7262, 0.6491], ["O", 0.298, 0.954, 0.5034], ["Mg", 0.6333, 0.9556, 0.5527], ["O", 0.6701, 0.7354, 0.2651], ["Mg", 0.0818, 0.6361, 0.2464], ["O", 0.3847, 0.1107, 0.0629], ["Mg", 0.5412, 0.6872, 0.159], ["Mg", 0.6195, 0.495, 0.7259], ["O", 0.6028, 0.4162, 0.8796], ["Mg", 0.1394, 0.9188, 0.9323], ["Mg", 0.1931, 0.8829, 0.6276], ["Mg", 0.0536, 0.5508, 0.975], ["O", 0.5375, 0.346, 0.5885], ["Mg", 0.5648, 0.6567, 0.4084], ["O", 0.7872, 0.5416, 0.738], ["O", 0.4041, 0.2746, 0.8461], ["Mg", 0.5557, 0.189, 0.4762], ["O", 0.3729, 0.6488, 0.4278], ["Mg", 0.7683, 0.584, 0.1726], ["Mg", 0.562, 0.2496, 0.7345], ["Mg", 0.3925, 0.4891, 0.3125], ["O", 0.2371, 0.7708, 0.8544], ["O", 0.151, 0.122, 0.9487], ["Mg", 0.9246, 0.7335, 0.0726], ["O", 0.1064, 0.6853, 0.0774], ["O", 0.0293, 0.5859, 0.8147], ["O", 0.8164, 0.9638, 0.5472], ["O", 0.6513, 0.8486, 0.7019], ["O", 0.3023, 0.0288, 0.7656], ["Mg", 0.5557, 0.8906, 0.3196]]}, "run_times": ["r²SCAN and HSE06 on the channel's crystal in our DFT code (4 atoms): 11 s on 16 vCPUs (Intel Xeon).", "melt, quench and vibrations of the glass with PET-MAD, 6 runs (132 atoms): 2,167 to 2,276 s each on 4 vCPUs (AMD EPYC).", "r²SCAN relaxation of the glass in our DFT code, 6 runs (132 atoms): 111 to 925 s each on 16 vCPUs (AMD EPYC, Intel Xeon).", "levels of the glass in our DFT code, once with HSE06 and twice with dielectric-dependent PBE0, 6 runs (132 atoms): 323 to 548 s each on 16 vCPUs (AMD EPYC).", "melt and quench of the insulator on the channel with PET-MAD, 10 runs (315 atoms): 756 to 2,116 s each on 16 vCPUs (AMD EPYC, Intel Xeon).", "r²SCAN relaxation of the stack in our DFT code, 10 runs (405 atoms): 213 to 817 s each on 16 vCPUs (AMD EPYC, Intel Xeon)."]}